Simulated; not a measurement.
{"formula": "ScRhCuZn", "space_group": "I-4m2", "property": "Bader charges", "method": {"name": "r²SCAN, with Bader's analysis of the density", "program": "our DFT code", "known_error": "In our tests on over 100 crystals, our DFT code's and VASP's mean charges of an element differed by 0.01 e in the median, and by about 0.3 e at most, in perchlorates, where our DFT code's match a calculation with all the electrons."}, "notes": ["A Bader charge is not an oxidation state: in a salt it's usually smaller, and in an alloy it also counts how the atoms share the space.", "Our own script averages the atoms' charges, and gives any maximum of the density on a bond between two like atoms of a non-metal or metalloid to those atoms.", "Electrons between the atoms, as in an electride, count as an atom's unless the density has a maximum there."], "structure": {"cell": {"a": 4.006, "c": 7.294}, "sites": [["Sc", "2a", 0, 0, 0], ["Rh", "2c", 0, 0.5, 0.25], ["Cu", "2d", 0, 0.5, 0.75], ["Zn", "2b", 0, 0, 0.5]], "relaxed_in": "r²SCAN", "starting_structure": "a calculated one from the Alexandria database"}, "values": {"mean_charges_e": {"Sc": 1.55, "Rh": -1.12, "Cu": -0.4, "Zn": -0.03}, "mean_basin_volumes_Å3": {"Sc": 9.9, "Rh": 20.2, "Cu": 14.7, "Zn": 13.8}}, "ground_state": {"method": "r²SCAN", "program": "our DFT code", "energy_above_hull_meV_per_atom": 98, "magnetic_order": "none"}, "run_times": {"this_property": ["Our DFT code, r²SCAN single point with Bader charges (4 atoms, 3,456 k-points): 50 s on 4 vCPUs (Intel Xeon)."]}}